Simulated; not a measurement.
{"reaction": "[VO₂(H₂O)₄]⁺ + H₃PO₄ ⇌ [VO₂(H₃PO₄)(H₂O)₃]⁺ + H₂O", "what": "Exchange of hydroxide, oxide or water for H₃PO₄, to give V(V) with 1 × phosphate, at a net charge of +1", "ligand": {"name": "phosphate", "as_a_neutral_molecule": "H₃PO₄", "SMILES_without_its_movable_protons,_and_with_its_donors_numbered": "[O-:1]P([O-:2])([O-:3])=[O:4]"}, "about": "An equilibrium in water at 25 °C and infinite dilution, of the sort that decides what wet etches, cleans and polishes dissolve and keep in solution. A complex here has one central atom, and is given in its lowest form found, with whatever number of bound waters that has. Ions and ligands are crossed to fill series, so many of these species would really precipitate, polymerise or react further, or form too slowly to be seen, and none of that is considered.", "series": ["Exchange of hydroxide, oxide or water for H₃PO₄, to give M(V) with 1 × phosphate, at a net charge of +1", "Exchange of hydroxide, oxide or water for L, with a charge of 0, to give V(V) with 1 × L, at a net charge of +1", "Exchange of hydroxide, oxide or water for H₃PO₄, to give V(V) with n × phosphate, at a net charge of +1", "Exchange of hydroxide, oxide or water for H₃PO₄, to give V(V) with 1 × phosphate, at a net charge of q"], "method": {"solvent": "There are two models of the water, both inside a continuum. The fuller one gives each solute 12 explicit outer waters, beyond any that are bound to its centre. The other has no outer waters. The continuum has no hydrogen bonds, and hydrates small or highly charged ions too weakly, so without outer waters a reaction that neutralises charge is often too favourable by many powers of ten.", "structures": "The learned potential OrbMol-v2, with a cheap continuum and corrections from DFT, searched the number of bound waters, the donors, the protons' places, the shape and the conformation. The lowest forms were then relaxed in B3LYP-D4 by PySCF, in C-PCM water with SMD's radii, with def2-SVP on H to F, def2-TZVP on heavier atoms (less the main groups' f functions), and diffuse functions on N, chalcogens and halogens. They were ranked by their free energy in ωB97M-V, the main method, less 8 kJ/mol for each bound water, which is our estimate of its gain from outer waters. The lowest was given outer waters, as were any close second and any likely form with one or two more bound waters, which may last only among outer ones. The lowest of those was then taken, by that method and the potential's vibrations, or by DFT's own where those were in doubt. It's used in every method. The model with no outer waters uses the form from which that cluster was begun, which needn't be its own lowest. Except under its clusters, a species is described below as it is with no outer waters.", "outer_waters": "The learned potential searched about 250 arrangements of the outer waters on that form, and B3LYP-D4 relaxed the whole of the likeliest cluster in which the solute keeps its protons and ligands. Its vibrations are from one-sided differences of DFT's forces, less the potential's estimate of their anharmonic error. A solute X has the chemical potential of X(H₂O)₁₂, less that of (H₂O)₁₂ at a twelfth of the liquid's concentration. One minimum so stands for the liquid's many arrangements. Bound waters may come off as it relaxes, which leaves more than 12 outer ones, and those further ones are subtracted at water's own chemical potential. The solute's conformation isn't searched again among the waters, so it may keep an inner hydrogen bond that they would really open. A free ligand, or an ion with only water's ligands, usually has the mean of two or three independent searches. Any CCSD(T) value with outer waters is ωB97M-V's, plus what CCSD(T) changes in the reaction without them, in which each proton is for this counted as H₃O⁺ less H₂O. There is none if a species has another form among the waters.", "free_energies": "All methods share the terms for nuclear motion: a rigid rotor with B3LYP-D4's unscaled harmonic vibrations, from differences of its forces, with Grimme's free-rotor entropy for modes under about 100 cm⁻¹. Small imaginary wavenumbers, which waters' nearly free turns often give, count as real. The terms include the spin's multiplicity and the symmetry number, which for a complex and its clusters is that of its donors on the nearest ideal polyhedron, halved if it's chiral and its ligand isn't. A linear complex has the whole molecule's, if that is larger. Other forms, conformers and orbital degeneracy aren't counted. Solutes are at 1 mol/L, and water is the pure liquid.", "stand_ins": "So it searched again, with a closed-shell element standing in for the centre, for the outer waters of [VO₂(H₂O)₄]⁺, and for the outer waters of [VO₂(H₃PO₄)(H₂O)₃]⁺. DFT relaxed both results with the real element, and the second was taken if it was clearly lower or a new form.", "energies": "Final energies are single points by PySCF, in the def2-TZVPD basis with density fitting, in SMD's continuum of water at 25 °C, with SMD18's radii for Br and I and at least 2 Å for each metal. Elements past Kr have def2's scalar-relativistic core potentials, and there is no other relativity, no spin–orbit coupling and no counterpoise correction. The second continuum is C-PCM, with 1.2 times the van der Waals radii (1.32 Å for H, and at least 2.4 Å for metals) and no surface tensions. The values in a vacuum are on the same structures. There most ions with two or more negative charges don't bind their last electrons, which only the basis holds in. CCSD(T) is a composite estimate of its basis limit in a vacuum, with ωB97M-V's solvation energy added: Hartree–Fock in quadruple zeta, MP2's correlation extrapolated from triple and quadruple zeta (both by PySCF), and Psi4's DLPNO-CCSD(T) less its local MP2 in triple zeta, with its normal cut-offs, but for a tight one on pairs and looser ones on triples. The bases are jun-cc-pV(n+d)Z for H, B to F and Al to Cl, cc-pwCVnZ for the d block, and aug-cc-pwCVnZ less its highest diffuse shell for the heavier p block, with core potentials from Cu on. The d block's outer cores and the heavier p block's d shells are correlated, and other cores are frozen. On 14 small reactions of ours, the local approximation was 0.014 eV (0.6% of their mean size) from canonical CCSD(T) on average, and at most 0.04 eV (3%), and bound every complex a little too weakly. The local approximation can err more for a metal's oxo ions than for other species. On seven such reactions it was within 0.04 eV of canonical CCSD(T) for four, and off by 1.0, 2.2 and 2.3 powers of ten for the rest, the last being for HMnO₄'s pKa with no outer waters, which it puts at −2.0 against the canonical −4.3 (about 50% off).", "water": "With outer waters, a water molecule's chemical potential is the step from (H₂O)₁₂ to (H₂O)₁₃, by the means of about 16 searches of each. Without them, it's that of one molecule in the continuum, at 55.34 mol/L.", "properties": "Charges, spins and Wiberg's bond orders are of ωB97M-V's orbitals in SMD, in intrinsic atomic orbitals that are built on the free atoms' Hartree–Fock orbitals. The frontier levels are that calculation's too, where the lowest empty one is often a diffuse state, and the dipole is about the centre of mass.", "tests": "Of 464 species that were searched again with twice the starts, 13 came out over 14 kJ/mol lower with outer waters, which is 2.5 powers of ten in a constant, and 13 as much higher. The largest fall was 25 kJ/mol. Of 925 searches of outer waters on ions that had several, 1 ended over 25 kJ/mol above their middle one, or the lower of two. Such a stray is left out, but wouldn't be noticed in a complex with a ligand, which nearly always has only one. In 189 reactions with no outer waters, ωB97M-V/def2-QZVPPD was 2.9 kJ/mol from the main method on average (4.2% of their free energies' mean size). In 189 reactions with no outer waters, ωB97M-V by Psi4 was 0.9 kJ/mol from the main method on average (1.3% of their free energies' mean size).", "runs": "The runs below include those on rival forms, whose warnings needn't apply to the forms that are used."}, "doubts": ["Some of these results are doubtful; see the notes after them."], "results": [{"model": "with 12 outer waters", "equation": "[VO₂(H₂O)₄]⁺ + H₃PO₄ ⇌ [VO₂(H₃PO₄)(H₂O)₃]⁺ + H₂O", "known_error": "We found too few measured constants of this sort to check it. As a rough guide, this is the check of our binding constants. Against 553 binding constants that were measured, or follow from measured constants, ωB97M-V's values with 12 outer waters were 2.5 powers of ten off on average (50% of their mean size), with a mean error of +1.8.", "scatter": "Independent searches of one solute's outer waters scatter by about 6 kJ/mol, which here is a standard deviation of about 1.3 in the value.", "log₁₀ K of exchange": {"ωB97M-V": -3.2, "PBE0-D3(BJ)": -2.9, "r²SCAN-D4": -4.1}}, {"model": "with no outer waters", "equation": "[VO₂(H₂O)₄]⁺ + H₃PO₄ ⇌ [VO₂(H₃PO₄)(H₂O)₃]⁺ + H₂O", "known_error": "We found too few measured constants of this sort to check it. As a rough guide, this is the check of our binding constants. Against 553 binding constants that were measured, or follow from measured constants, ωB97M-V's values with no outer waters were 9.3 powers of ten off on average (185% of their mean size), with a mean error of +9.3.", "log₁₀ K of exchange": {"ωB97M-V": 0.9, "PBE0-D3(BJ)": 1.7, "r²SCAN-D4": 1.5, "LC-ωPBE-D3(BJ)": 1.3}, "in_another_continuum": {"ωB97M-V in C-PCM": 1.5}}], "free_energy's_parts_kJ_per_mol": {"ωB97M-V energy in a vacuum": -87.6, "ωB97M-V SMD solvation": 59.1, "B3LYP-D4 nuclear motion, with spin and symmetry": 23.3, "total with no outer waters": -5.1, "ωB97M-V change to the model with outer waters": 23.3, "total with 12 outer waters": 18.1}, "species": [{"species": "[VO₂(H₂O)₄]⁺", "spin": "singlet", "coordination_number": 6, "shape": "distorted octahedral", "opposite_each_other": ["H₂O and H₂O", "H₂O and O", "H₂O and O"], "bonds_to_the_centre": [{"donor": "O", "B3LYP-D4_lengths_Å": [1.603, 1.603], "ωB97M-V_bond_orders": [1.93, 1.93]}, {"donor": "H₂O", "B3LYP-D4_lengths_Å": [2.057, 2.058, 2.253, 2.256], "ωB97M-V_bond_orders": [0.34, 0.34, 0.18, 0.18]}], "ωB97M-V_charges_e": {"V": 1.41, "H₂O, on average": 0.17, "O, on average": -0.55}, "most_positive_proton": {"on": "O", "ωB97M-V_charge_e": 0.45, "B3LYP-D4_bond_length_Å": 0.973}, "ωB97M-V_levels_eV": {"highest filled": -10.838, "lowest empty": -0.343}, "ωB97M-V_dipole_D": 14.75, "ωB97M-V_SMD_solvation_energy_kJ_per_mol": -408.0, "CCSD_T1_diagnostic": 0.0284, "B3LYP-D4_zero_point_energy_kJ_per_mol": 280.5, "symmetry_number": 2, "searched": {"relaxations by the learned potential": 264, "constitutions ranked by DFT": 20, "forms that DFT began to relax": 6}, "other_forms": [{"form": "[VO₂(H₂O)₃]⁺", "spin": "singlet", "shape": "trigonal bipyramidal", "donors": {"H₂O": 3, "O": 2}, "free_energy_above_it_with_no_outer_waters_kJ_per_mol": {"ωB97M-V": 1.6, "PBE0-D3(BJ)": -1.0, "r²SCAN-D4": 6.1, "LC-ωPBE-D3(BJ)": -2.3}}, {"form": "[VO(OH)₂(H₂O)]⁺", "spin": "singlet", "shape": "tetrahedral", "donors": {"O": 1, "H₂O": 1, "OH": 2}, "free_energy_above_it_with_no_outer_waters_kJ_per_mol": {"ωB97M-V": 14.8, "PBE0-D3(BJ)": 5.2, "r²SCAN-D4": 15.1, "LC-ωPBE-D3(BJ)": 8.6}}], "its_clusters_with_outer_waters": [{"hydrogen_bonds_given_to_the_outer_waters": 8, "hydrogen_bonds_taken_from_them": 4, "ωB97M-V_charge_on_them_e": 0.47, "B3LYP-D4_bonds_to_the_centre_Å": {"O": [1.614, 1.616], "H₂O": [2.021, 2.034, 2.223, 2.29]}, "ωB97M-V_chemical_potential_less_that_with_no_outer_waters_kJ_per_mol": -29.9}, {"hydrogen_bonds_given_to_the_outer_waters": 8, "hydrogen_bonds_taken_from_them": 4, "ωB97M-V_charge_on_them_e": 0.47, "B3LYP-D4_bonds_to_the_centre_Å": {"O": [1.613, 1.618], "H₂O": [2.015, 2.041, 2.238, 2.266]}, "ωB97M-V_chemical_potential_less_that_with_no_outer_waters_kJ_per_mol": -30.5}, {"hydrogen_bonds_given_to_the_outer_waters": 8, "hydrogen_bonds_taken_from_them": 3, "ωB97M-V_charge_on_them_e": 0.52, "B3LYP-D4_bonds_to_the_centre_Å": {"O": [1.615, 1.62], "H₂O": [2.019, 2.035, 2.179, 2.3]}, "ωB97M-V_chemical_potential_less_that_with_no_outer_waters_kJ_per_mol": -39.1}]}, {"species": "H₃PO₄", "spin": "singlet", "the_ligands'_movable_protons_are_on": {"phosphoryl O": 3}, "most_positive_proton": {"on": "O", "ωB97M-V_charge_e": 0.447, "B3LYP-D4_bond_length_Å": 0.974}, "ωB97M-V_most_negative_donor's_charge_e": -1.07, "ωB97M-V_levels_eV": {"highest filled": -11.411, "lowest empty": 0.732}, "ωB97M-V_dipole_D": 5.22, "ωB97M-V_SMD_solvation_energy_kJ_per_mol": -77.8, "CCSD_T1_diagnostic": 0.0125, "B3LYP-D4_zero_point_energy_kJ_per_mol": 125.3, "symmetry_number": 1, "searched": {"relaxations by the learned potential": 176, "constitutions ranked by DFT": 1, "forms that DFT began to relax": 5}, "its_clusters_with_outer_waters": [{"hydrogen_bonds_given_to_the_outer_waters": 3, "hydrogen_bonds_taken_from_them": 3, "ωB97M-V_charge_on_them_e": 0.23, "ωB97M-V_chemical_potential_less_that_with_no_outer_waters_kJ_per_mol": -22.8}, {"hydrogen_bonds_given_to_the_outer_waters": 3, "hydrogen_bonds_taken_from_them": 5, "ωB97M-V_charge_on_them_e": 0.2, "ωB97M-V_chemical_potential_less_that_with_no_outer_waters_kJ_per_mol": -31.6}, {"hydrogen_bonds_given_to_the_outer_waters": 3, "hydrogen_bonds_taken_from_them": 4, "ωB97M-V_charge_on_them_e": 0.23, "ωB97M-V_chemical_potential_less_that_with_no_outer_waters_kJ_per_mol": -32.0}]}, {"species": "[VO₂(H₃PO₄)(H₂O)₃]⁺", "spin": "singlet", "coordination_number": 6, "shape": "distorted octahedral", "opposite_each_other": ["H₂O and O", "H₂O and O", "H₂O and phosphoryl O of H₃PO₄"], "bonds_to_the_centre": [{"donor": "phosphoryl O of H₃PO₄", "B3LYP-D4_lengths_Å": [1.974], "ωB97M-V_bond_orders": [0.43]}, {"donor": "O", "B3LYP-D4_lengths_Å": [1.596, 1.616], "ωB97M-V_bond_orders": [1.96, 1.84]}, {"donor": "H₂O", "B3LYP-D4_lengths_Å": [2.065, 2.21, 2.461], "ωB97M-V_bond_orders": [0.33, 0.2, 0.11]}], "ωB97M-V_charges_e": {"V": 1.4, "H₃PO₄": 0.18, "O, on average": -0.55, "H₂O, on average": 0.17}, "the_ligands'_movable_protons_are_on": {"phosphoryl O": 3}, "most_positive_proton": {"on": "O", "ωB97M-V_charge_e": 0.461, "B3LYP-D4_bond_length_Å": 0.976}, "ωB97M-V_levels_eV": {"highest filled": -10.944, "lowest empty": -0.427}, "ωB97M-V_dipole_D": 16.01, "ωB97M-V_SMD_solvation_energy_kJ_per_mol": -395.8, "CCSD_T1_diagnostic": 0.0254, "B3LYP-D4_zero_point_energy_kJ_per_mol": 347.7, "symmetry_number": 1, "searched": {"relaxations by the learned potential": 660, "constitutions ranked by DFT": 75, "forms that DFT began to relax": 19}, "other_forms": [{"form": "[VO(H₂PO₄)(OH)(H₂O)₃]⁺", "spin": "singlet", "shape": "octahedral", "donors": {"phosphoryl O of H₂PO₄": 1, "H₂O": 3, "O": 1, "OH": 1}, "the_ligands'_movable_protons_are_on": {"phosphoryl O": 2}, "free_energy_above_it_with_no_outer_waters_kJ_per_mol": {"ωB97M-V": 4.7, "PBE0-D3(BJ)": 2.8, "r²SCAN-D4": -0.2, "LC-ωPBE-D3(BJ)": 5.5}}, {"form": "[VO₂(H₃PO₄)(H₂O)₂]⁺", "spin": "singlet", "shape": "trigonal bipyramidal", "donors": {"phosphoryl O of H₃PO₄": 1, "O": 2, "H₂O": 2}, "the_ligands'_movable_protons_are_on": {"phosphoryl O": 3}, "free_energy_above_it_with_no_outer_waters_kJ_per_mol": {"ωB97M-V": 2.8, "PBE0-D3(BJ)": 0.2, "r²SCAN-D4": 6.9, "LC-ωPBE-D3(BJ)": -0.8}}], "B3LYP-D4_harmonic_wavenumbers_cm⁻¹": "48 77 86 105 115 124 154 161 189 208 223 239 257 263 282 286 292 344 363 378 383 420 436 444 464 472 508 534 548 566 676 708 845 889 909 940 1001 1016 1022 1067 1110 1221 1578 1586 1635 3049 3558 3718 3722 3739 3748 3793 3811 3821", "B3LYP-D4_atoms_Å": "V 0.000 0.000 0.000; O -1.447 0.304 1.308; P -2.524 -0.662 1.746; O -1.919 -1.776 2.650; O -3.693 -0.005 2.529; O -3.284 -1.275 0.524; O -0.776 -1.130 -0.855; O 1.268 0.903 1.569; O 0.477 -1.832 1.573; O 1.870 -0.589 -0.650; O -0.073 1.355 -0.839; H -0.960 -1.961 2.401; H -3.500 0.317 3.429; H -2.695 -1.455 -0.243; H 1.212 1.873 1.582; H 1.120 0.620 2.486; H 1.247 -1.735 2.158; H 0.640 -2.645 1.066; H 2.613 -0.229 -0.134; H 2.011 -1.549 -0.711", "forms_compared_with_outer_waters": {"about": "Each is from its own search, and as DFT left it. Their free energies are by ωB97M-V and the learned potential's vibrations, and are unsure by about 10 kJ/mol. ", "forms": [{"form": "[VO₂(H₃PO₄)(H₂O)₃]⁺", "spin": "singlet", "shape": "octahedral", "donors": {"phosphoryl O of H₃PO₄": 1, "O": 2, "H₂O": 3}, "the_ligands'_movable_protons_are_on": {"phosphoryl O": 3}, "free_energy_kJ_per_mol": 0}, {"form": "[VO(H₂PO₄)(OH)(H₂O)₃]⁺", "spin": "singlet", "shape": "octahedral", "donors": {"phosphoryl O of H₂PO₄": 1, "H₂O": 3, "O": 1, "OH": 1}, "the_ligands'_movable_protons_are_on": {"phosphoryl O": 2}, "free_energy_kJ_per_mol": 1}]}, "its_clusters_with_outer_waters": [{"hydrogen_bonds_given_to_the_outer_waters": 7, "hydrogen_bonds_taken_from_them": 5, "ωB97M-V_charge_on_them_e": 0.54, "B3LYP-D4_bonds_to_the_centre_Å": {"phosphoryl O of H₃PO₄": [1.939], "O": [1.595, 1.629], "H₂O": [2.023, 2.148, 2.741]}, "ωB97M-V_chemical_potential_less_that_with_no_outer_waters_kJ_per_mol": -47.7}], "the_first_cluster's_B3LYP-D4_atoms_Å": "V 0.000 0.000 0.000; O -1.032 -0.240 1.624; P -1.292 -1.284 2.694; O -0.135 -2.344 2.692; O -1.370 -0.596 4.082; O -2.619 -2.040 2.501; O -0.232 -1.500 -0.593; O 0.896 1.464 1.291; O 1.838 -1.350 1.521; O 1.750 0.233 -0.988; O -0.946 0.964 -0.849; H 0.726 -2.039 2.190; H -0.613 0.107 4.178; H -2.677 -2.492 1.530; H 1.838 1.714 1.148; H 0.753 1.348 2.264; H 2.360 -0.984 2.279; H 2.437 -1.897 0.990; H 2.459 0.784 -0.542; H 2.180 -0.632 -1.293; O 2.761 -0.528 3.920; H 3.653 -0.319 4.234; H 2.458 -1.322 4.430; O 2.832 -2.000 -1.799; H 3.758 -2.083 -1.523; H 2.360 -2.752 -1.368; O -0.637 -5.129 2.976; H -0.408 -4.178 2.953; H 0.181 -5.579 3.237; O 0.565 1.063 4.004; H 1.419 0.576 4.117; H 0.587 1.852 4.603; O -2.617 -3.004 0.197; H -2.165 -3.896 0.222; H -1.969 -2.430 -0.261; O -1.216 -5.302 0.277; H -0.390 -4.950 -0.115; H -1.013 -5.351 1.242; O 3.221 3.827 -1.585; H 2.645 3.308 -2.201; H 4.023 4.027 -2.090; O 0.502 3.250 5.615; H 1.048 3.985 5.293; H 0.823 3.086 6.516; O 1.505 -2.632 5.094; H 1.951 -3.494 5.088; H 0.834 -2.693 4.388; O 1.513 2.218 -3.030; H 1.854 1.885 -3.874; H 1.520 1.442 -2.431; O 3.361 1.897 0.274; H 4.254 1.661 0.566; H 3.444 2.659 -0.363; O 1.160 -3.829 -0.495; H 0.614 -3.012 -0.398; H 1.558 -3.970 0.378"}], "notes_on_the_results": {"doubts": ["[VO₂(H₃PO₄)(H₂O)₃]⁺: Other clusters with outer waters were dropped as DFT relaxed them (in 2 attempts, a hydroxide or hydronium ion split off), so any that lasted may be untypical."]}, "run_times": ["a search by a learned potential (OrbMol-v2, with a cheap continuum), with single points by B3LYP-D4 in C-PCM water in PySCF, 3 runs (3 to 15 atoms): 18 to 154 s each on 8 vCPUs (AMD EPYC).", "relaxation of the likeliest forms by B3LYP-D4 in C-PCM water, in PySCF, 4 runs (15 to 20 atoms): 231 to 785 s each on 8 vCPUs (AMD EPYC).", "a search by a learned potential (OrbMol-v2, with a cheap continuum), with single points and forces by B3LYP-D4 in C-PCM water in PySCF (18 atoms): 190 s on 8 vCPUs (AMD EPYC).", "relaxation of the likeliest forms by B3LYP-D4 in C-PCM water, in PySCF, 2 runs (3 to 8 atoms): 17 to 136 s each on 4 vCPUs (AMD EPYC).", "vibrations by B3LYP-D4 in C-PCM water, in PySCF, 4 runs (3 to 12 atoms): 5 to 285 s each on 4 vCPUs (AMD EPYC).", "def2-TZVPD single points in PySCF, in four functionals in SMD water, and in ωB97M-V also in C-PCM and a vacuum, 18 runs (3 to 20 atoms): 11 to 1,570 s each on 4 vCPUs (AMD EPYC, Intel Xeon).", "vibrations by B3LYP-D4 in C-PCM water, in PySCF, 4 runs (15 to 20 atoms): 190 to 488 s each on 16 vCPUs (AMD EPYC).", "a search for forms with more bound waters by a learned potential (OrbMol-v2, with a cheap continuum), with single points by B3LYP-D4 in C-PCM water in PySCF, 2 runs (18 to 23 atoms): 79 to 81 s each on 8 vCPUs (AMD EPYC).", "a search of outer waters by a learned potential (OrbMol-v2, with a cheap continuum), 8 runs (44 to 56 atoms): 616 to 1,126 s each on 32 vCPUs (AMD EPYC, Intel Xeon).", "relaxation with outer waters by B3LYP-D4 in C-PCM water, in PySCF, 13 runs (44 to 56 atoms): 554 to 1,984 s each on 16 vCPUs (AMD EPYC, Intel Xeon).", "a search of outer waters by a learned potential (OrbMol-v2, with a cheap continuum), with a closed-shell stand-in for the centre, 5 runs (51 to 56 atoms): 769 to 1,473 s each on 32 vCPUs (AMD EPYC, Intel Xeon).", "vibrations with outer waters by B3LYP-D4 in C-PCM water, in PySCF, 12 runs (44 to 56 atoms): 1,465 to 2,496 s each on 32 vCPUs (AMD EPYC, Intel Xeon).", "def2-TZVPD single points in PySCF, in three functionals in SMD water, 6 runs (44 to 51 atoms): 518 to 1,316 s each on 16 vCPUs (AMD EPYC, Intel Xeon).", "a search by a learned potential (OrbMol-v2, with a cheap continuum), with single points by B3LYP-D4 in C-PCM water in PySCF (20 atoms): 347 s on 16 vCPUs (AMD EPYC).", "a search by a learned potential (OrbMol-v2, with a cheap continuum), with single points and forces by B3LYP-D4 in C-PCM water in PySCF, 2 runs (20 to 23 atoms): 356 to 606 s each on 16 vCPUs (AMD EPYC).", "def2-TZVPD single points in PySCF, in three functionals in SMD water, 2 runs (56 atoms): 1,030 to 1,826 s each on 32 vCPUs (Intel Xeon)."]}